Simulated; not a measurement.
{"formula": "Hf2TiRh4As4", "space_group": "Pm", "property": "relaxed structure and formation energy", "method": {"name": "r²SCAN", "program": "dft", "known_error": "On compounds other than oxides and halides in our tests, it missed measured formation enthalpies by 0.06 eV per atom and volumes by 1.6% on average. Its competing phases and elements may have used any of our builds. Put on one zero, their energies agreed within 0.13 meV per atom in nine of ten, but about one magnetic run in fifty ended in another state."}, "notes": ["A learned potential took the relaxation's first steps, and DFT finished it. No distortion of lower symmetry was looked for, except any that an order of spins or orbitals brings, so the crystal may be unstable against one.", "The values with spin–orbit coupling rest on a further run, with no atom moved. All the others leave it out.", "The hull is built from a list of measured and predicted phases of these elements, in the same method. Most of those were relaxed by a learned potential and then loosely by DFT, which in a few left the potential's cell as it was.", "In our tests the cohesive energies of 22 transition metals missed by 0.4 eV per atom on average, and a compound carries its elements' errors in proportion.", "The states at the Fermi level are averaged over about 0.1 eV.", "A label such as Hf1 counts that element's sites, in the structure's order.", "Our list of phases has no other structure of this formula, so none was compared."], "structure": {"cell": {"a": 6.313, "b": 3.919, "c": 7.469, "beta": 90.37}, "sites": [["Hf", "1a", 0, 0, 0], ["Hf", "1b", 0.0696, 0.5, 0.6256], ["Ti", "1a", 0.511, 0, 0.1437], ["Rh", "1a", 0.3766, 0, 0.7595], ["Rh", "1a", 0.9077, 0, 0.3729], ["Rh", "1b", 0.1925, 0.5, 0.255], ["Rh", "1b", 0.7132, 0.5, 0.8869], ["As", "1a", 0.308, 0, 0.4371], ["As", "1a", 0.7571, 0, 0.6781], ["As", "1b", 0.3175, 0.5, 0.9471], ["As", "1b", 0.7747, 0.5, 0.2201]], "relaxed_in": "r²SCAN", "before_relaxation": {"source": "a calculated one from the Open Quantum Materials Database", "space_group": "Pm", "cell": {"a": 6.332, "b": 3.934, "c": 7.523, "beta": 90.28}, "sites": [["Hf", "1a", 0, 0, 0], ["Hf", "1b", 0.0718, 0.5, 0.6233], ["Ti", "1a", 0.5118, 0, 0.1385], ["Rh", "1a", 0.3777, 0, 0.7562], ["Rh", "1a", 0.9083, 0, 0.3725], ["Rh", "1b", 0.1934, 0.5, 0.253], ["Rh", "1b", 0.7141, 0.5, 0.8852], ["As", "1a", 0.3134, 0, 0.4342], ["As", "1a", 0.7589, 0, 0.6775], ["As", "1b", 0.317, 0.5, 0.9448], ["As", "1b", 0.7713, 0.5, 0.2199]]}}, "values": {"formation_energy_eV_per_atom": -0.875, "energy_above_hull_meV_per_atom": 87, "cohesive_energy_eV_per_atom": 5.48, "band_gap_eV": 0.0, "states_at_fermi_level_per_eV_per_atom": 0.7, "unenhanced_sommerfeld_coefficient_mJ_per_K2_per_mol_of_atoms": 1.65, "density_g_per_cm3": 10.03, "volume_Å3_per_atom": 16.8, "magnetic_order": "none", "formation_energy_with_spin_orbit_eV_per_atom": -0.873, "band_gap_with_spin_orbit_eV": 0.0, "states_at_fermi_level_with_spin_orbit_per_eV_per_atom": 0.69, "dimensions_of_bonding": 3, "is_polar": true, "nearest_neighbours_Å": {"Rh–As": 2.42, "Ti–As": 2.55, "Hf–Rh": 2.79, "Hf–As": 2.81}, "neighbours": {"Hf1": "6 Rh (2 at 2.79, 1 at 2.85 and 3 at 2.99 Å), 5 As (2 at 2.83, 1 at 2.84 and 2 at 2.93 Å), 2 Ti at 3.27 and 3.39 Å and 2 Hf at 3.44 Å [1 more As at 3.79 Å]", "Hf2": "5 As (2 at 2.81, 2 at 2.85 and 1 at 2.86 Å), 6 Rh at 2.88 to 2.99 Å and 2 Hf at 3.44 Å [1 more As at 3.55 Å]", "Ti": "5 As (1 at 2.55, 2 at 2.63 and 2 at 2.73 Å), 6 Rh at 2.93 to 3.03 Å and 2 Hf at 3.27 and 3.39 Å", "Rh1 and Rh2": "4 As at 2.42 to 2.57 Å, 3 Hf at 2.85 to 2.99 Å, 1 Ti at 2.99 to 3.02 Å and 2 Rh at 2.80 to 3.04 Å", "Rh3 and Rh4": "4 As at 2.44 to 2.65 Å, 2 Rh at 2.80 to 3.04 Å, 3 Hf at 2.79 to 2.99 Å and 2 Ti at 2.93 to 3.03 Å", "As1": "4 Rh (1 at 2.44, 2 at 2.49 and 1 at 2.57 Å), 1 Ti at 2.55 Å and 2 Hf at 2.85 Å", "As2": "4 Rh (2 at 2.48 and 2 at 2.52 Å) and 3 Hf (2 at 2.81 and 1 at 2.84 Å)", "As3": "4 Rh (3 at 2.44 and 1 at 2.54 Å), 2 Ti at 2.73 Å and 3 Hf (2 at 2.83 and 1 at 2.86 Å)", "As4": "4 Rh (2 at 2.42, 1 at 2.52 and 1 at 2.65 Å), 2 Ti at 2.63 Å and 2 Hf at 2.93 Å"}, "shortest_distances_of_other_pairs_Å": {"Ti–Ti": 3.92}, "lowest_mixture_of_other_formulas": [{"formula": "HfRhAs", "space_group": "F-43m", "share_of_atoms": 0.468, "formation_energy_eV_per_atom": -1.073, "structure_is_from": "Alexandria"}, {"formula": "TiRhAs", "space_group": "F-43m", "share_of_atoms": 0.273, "formation_energy_eV_per_atom": -1.013, "structure_is_from": "OQMD"}, {"formula": "RhAs2", "space_group": "P2_1/c", "share_of_atoms": 0.156, "formation_energy_eV_per_atom": -0.568, "structure_is_from": "the Materials Project"}, {"formula": "Hf2Rh5As", "space_group": "Pbam", "share_of_atoms": 0.104, "formation_energy_eV_per_atom": -0.911, "structure_is_by_analogy": true}], "energy_above_that_mixture_meV_per_atom": 87}, "notes_on_the_results": {"notes": ["Through its 5 As, Hf1 shares edges with 4 Hf, 2 Ti and 6 Rh, and corners with 4 Ti and 8 Rh. Through its 5 As, Hf2 shares edges with 4 Hf and 6 Rh, and corners with 4 Ti and 8 Rh. Through its 5 As, Ti shares edges with 2 Hf, 2 Ti and 6 Rh, and corners with 8 Hf and 8 Rh. Through its 4 As, each Rh shares edges with 3 Hf, 1 to 2 Ti and 2 Rh, and corners with 3 to 5 Hf, 0 to 3 Ti and 8 Rh (Rh–As–Rh 102 to 128°).", "The formation energy is relative to hcp Hf, ω-Ti (lower in r²SCAN than its usual form), fcc Rh and black As (not its usual form).", "The TiRhAs in the mixture lies 53 meV per atom below a measured form, which is in space group Pnma (COD 1008991).", "No lower state came from starting with parallel or opposed spins."]}, "run_times": {"relaxation_and_ground_state": ["The learned potential PET-MAD, first guess at the structure, which DFT may not use (11 atoms): 15 s on 4 vCPUs (AMD EPYC).", "r²SCAN single point, 4 runs (11 atoms): from 36 s (54 k-points, spin-polarised) to 90 s (192 k-points, light settings) on 4 vCPUs (Intel Xeon), summing to 4.2 min.", "r²SCAN single point, 8 runs: from 14 s (11 atoms, 192 k-points, spin-polarised, light settings) to 59 s (22 atoms, 90 k-points, spin-polarised, light settings) on 16 vCPUs, summing to 4.9 min.", "r²SCAN relaxation (11 atoms, 210 k-points, 8 steps): 50 s on 16 vCPUs (Intel Xeon).", "r²SCAN single point with band energies (11 atoms, 240 k-points, bands at 351 k-points): 32 s on 16 vCPUs (Intel Xeon).", "r²SCAN single point with density of states (11 atoms, 96 k-points, 768-point k-mesh for the density of states): 30 s on 16 vCPUs (Intel Xeon).", "r²SCAN+SOC single point with density of states (11 atoms, 96 k-points, 768-point k-mesh for the density of states): 2.3 min on 16 vCPUs (Intel Xeon).", "Together these used 2.7 vCPU-hours."]}}